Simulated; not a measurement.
{"formula": "YCuBi2", "space_group": "P4/nmm", "property": "optical response and colour of a metal", "method": {"name": "r²SCAN+rVV10", "program": "dft", "known_error": "In our tests on 21 metals, its reflectance near 633 nm missed the measured one by 4 percentage points in the median, but by 19 to 28 in copper, TiN and AuAl₂, and in an earlier test by 38 in VN."}, "notes": ["The spectrum is that of independent particles, without local fields or spin–orbit coupling. The free electrons' damping isn't calculated, but taken as 0.1 eV. The transitions between bands are smeared by 0.1 eV, and their lifetimes, which would smooth peaks and dips, are left out.", "A reflectance is a flat surface's at normal incidence, and the colour is that of its mirror reflection in daylight. They and ε are means over polarisations. The film is free-standing and has that mean ε, and the sunlight is AM1.5G. The sphere is far smaller than the wavelength, and a value for a range is a mean over photon energy. The dip is the lowest clear local minimum from 390 to 750 nm, and its place is only rough.", "r²SCAN+rVV10 puts the filled d bands of Cu too high, so any transitions from them begin too low, in a true metal by some tenths of an eV.", "The lowest plasmon is taken as the first energy at which ε₁ rises through zero with an ε₂ under 2, or under 5 if that zero is sharp. The strongest peak of energy loss can lie far higher. Over 8 eV ε₁ often grazes zero, so the plasmon can be many eV wide, and another zero could have counted. Its energy hasn't been tested against measurement."], "structure": {"origin_choice": 2, "cell": {"a": 4.482, "c": 9.66}, "sites": [["Y", "2c", 0.25, 0.25, 0.2387], ["Cu", "2a", 0.75, 0.25, 0], ["Bi", "2b", 0.75, 0.25, 0.5], ["Bi", "2c", 0.25, 0.25, 0.8371]], "relaxed_in": "r²SCAN+rVV10", "starting_structure": "a calculated one from the Open Quantum Materials Database"}, "values": {"unscreened_plasma_energy_of_free_electrons_eV": 5.18, "least_unscreened_plasma_energy_over_polarisations_eV": 3.03, "polarisation_of_plasmon_and_onset": "across c", "lowest_plasmon_eV": 14.16, "interband_onset_eV": null, "reflectance_percent": {"450 nm": 58, "550 nm": 54, "633 nm": 53, "650 nm": 54}, "permittivity_at_633_nm": {"ε1": 4.2, "ε2": 21}, "dip_in_reflectance": {"wavelength_nm": 630, "reflectance_percent": 53}, "interband_ε2": {"0.5 eV": 50, "0.75 eV": 23, "1 eV": 19, "1.25 eV": 17, "1.5 eV": 21, "2 eV": 21, "3 eV": 17, "5 eV": 7.4}, "colour_CIELAB": {"L*": 79, "a*": 0, "b*": -3, "C*": 3}, "sunlight_absorbed_by_an_opaque_piece_percent": 41, "daylight_through_a_10_nm_film_percent": 20, "width_of_hyperbolic_range_eV": 0.0, "absorption_of_a_small_sphere_in_water_um2_per_um3": {"400 to 700 nm": 12, "700 to 1350 nm": 5.3}, "mean_interband_ε2_from_800_to_2500_nm": 23}, "ground_state": {"method": "r²SCAN+rVV10", "program": "dft", "energy_above_hull_meV_per_atom": 77, "magnetic_order": "none"}, "notes_on_the_results": {"notes": ["The free electrons' plasma energy is 5.18 eV (6.0 across c and 3.0 along c). The plasmon is given for light polarised across c, where the crystal conducts best. That polarisation's ε₁ first rises through zero at 2.17 eV, but with an ε₂ of 19 that is too damped to count as a plasmon. The lowest zero that is sharp, or has little loss, is the plasmon at 14.16 eV.", "Up to 8 eV, the mean ε₂ of the transitions between bands has a local peak of 23 at 2.4 eV. For light polarised across c, the ε₂ of the transitions between bands is already over 1 at 0.3 eV, the lowest energy that is looked at, so no onset is given. A clear window, in which it stays under 1 just above the plasmon, is looked for only where the plasmon lies under 5 eV.", "At 633 nm, by axis, ε is −1.3 + 19i across c and 15 + 24i along c. Depending on the polarisation, it reflects 54% across c and 52% along c, a contrast of 2 points.", "The absorption of a small sphere of it in water has no strong, clear peak between 0.5 and 5 eV, but rises to 72 μm² per μm³ by 5 eV. The sphere's plasmon needs ε₁ near −3.5 and a small ε₂.", "From 0.60 eV to 2.17 eV, ε₁ is negative for one polarisation and positive for another, and that is the widest of several such stretches. But to count as hyperbolic it has to be larger in size than ε₂ in both, and no such range is 0.05 eV wide. Within that stretch it comes nearest at 1.15 eV, where ε is −16 + 21i across c and 12 + 15i along c."]}, "run_times": {"this_property": ["r²SCAN+rVV10 single point with independent-particle optics (8 atoms, 294 k-points, 147-point k-mesh for the optics, 127 bands, k·p interpolation between the k-points): 55 s on 4 vCPUs (AMD EPYC)."]}}